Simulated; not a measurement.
{"formula": "Sc7Co2S2", "space_group": "Imm2", "property": "electric field gradients and quadrupole couplings", "method": {"name": "r²SCAN", "program": "dft", "known_error": "In our tests on 74 crystals, 83 quadrupole couplings of various elements lay typically 10% from the measured ones, and within 25% four times in five, though small ones can be far off."}, "notes": ["The gradients are for atoms at rest. Vzz is the tensor's principal value of largest size. A coupling is the size of eQVzz/h, for the isotope's tabulated quadrupole moment Q (Stone, IAEA, INDC(NDS)-0833, 2021). A site's number counts its element's sites in the structure's order."], "caution": "Some of these results are doubtful; see the notes after them.", "values": {"sites": {"Sc1": {"Vzz_1e21_V_per_m2": 3.45, "asymmetry": 0.29, "Vzz_axis": "along c (towards a neighbouring S)", "isotope": "45Sc", "quadrupole_coupling_size_MHz": 18.4, "highest_NQR_line_MHz": 3.9}, "Sc2": {"Vzz_1e21_V_per_m2": 2.39, "asymmetry": 0.59, "Vzz_axis": "along c", "isotope": "45Sc", "quadrupole_coupling_size_MHz": 12.7, "highest_NQR_line_MHz": 2.62}, "Sc3": {"Vzz_1e21_V_per_m2": 2.22, "asymmetry": 0.34, "Vzz_axis": "towards a neighbouring S", "isotope": "45Sc", "quadrupole_coupling_size_MHz": 11.8, "highest_NQR_line_MHz": 2.5}, "Sc4": {"Vzz_1e21_V_per_m2": 0.37, "asymmetry": 0.68, "Vzz_axis": "along b", "isotope": "45Sc", "quadrupole_coupling_size_MHz": 1.96, "highest_NQR_line_MHz": 0.399}, "Co": {"Vzz_1e21_V_per_m2": 6.31, "asymmetry": 0.87, "isotope": "59Co", "quadrupole_coupling_size_MHz": 64.1, "highest_NQR_line_MHz": 12.6}, "S1": {"Vzz_1e21_V_per_m2": -2.58, "asymmetry": 0.79, "isotope": "33S", "quadrupole_coupling_size_MHz": 4.32, "highest_NQR_line_MHz": 2.38}, "S2": {"Vzz_1e21_V_per_m2": 0.54, "asymmetry": 0.51, "isotope": "33S", "quadrupole_coupling_size_MHz": 0.898, "highest_NQR_line_MHz": 0.468}}}, "structure": {"cell": {"a": 3.524, "b": 13.634, "c": 8.438}, "sites": [["Sc", "2a", 0, 0, 0], ["Sc", "4d", 0, 0.1218, 0.4065], ["Sc", "4d", 0, 0.3153, 0.6209], ["Sc", "4d", 0, 0.3641, 0.2525], ["Co", "4d", 0, 0.237, 0.9264], ["S", "2a", 0, 0, 0.6544], ["S", "2b", 0, 0.5, 0.7491]], "relaxed_in": "r²SCAN", "starting_structure": "a guess, made by putting other elements into another crystal's structure, and relaxing or resizing it with learned potentials"}, "ground_state": {"method": "r²SCAN", "program": "dft", "energy_above_hull_meV_per_atom": 15, "magnetic_order": "none"}, "notes_on_the_results": {"notes": ["At Co, S1 and S2, a coarser mesh of k-points may change the gradient by up to a quarter, or by 0.04 × 10²¹ V/m² where it is small.", "Where the asymmetry is near 1, Vzz's sign and axis say little."]}, "run_times": {"this_property": ["r²SCAN single point with electric field gradients (11 atoms, 1,080 k-points): 28 s on 16 vCPUs (AMD EPYC).", "r²SCAN single point with electric field gradients (11 atoms, 432 k-points): 54 s on 4 vCPUs (AMD EPYC).", "Together these used 11 vCPU-minutes."]}}